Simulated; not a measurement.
{"property": "adsorption energy", "adsorbate": "CO", "adsorbate_name": "carbon monoxide", "adsorbate_formula": "CO", "surface": "bare hexagonal La₂O₃(0001)", "series": ["Adsorption of light diatomic gases on bare hexagonal La₂O₃(0001), changing the molecule", "Adsorption of CO on bare oxides, changing the oxide", "Adsorption of CO on hexagonal La₂O₃(0001), changing how the surface is ended"], "definition": "The energy of the slab with one adsorbate, less those of the relaxed clean slab and the free adsorbate, so that a negative one means binding. It has no zero-point, thermal or spin–orbit term.", "method": "Plane-wave PAW DFT, with a dipole correction and Gaussian smearing of 0.01 eV, extrapolated to none. r²SCAN+rVV10 relaxed the slabs at a cutoff of 570 eV with the Γ point. rev-vdW-DF2, RPBE-D3, HSE06-D3 and ωB97M-V are self-consistent single points on those structures, at 510 eV (570 for ωB97M-V). D3 is the dftd3 library's, with zero damping for RPBE and Becke–Johnson damping for HSE06. The free adsorbate is in a box, at Γ. The DFT code's cutoffs are the middle of a smooth edge, and its single points have its search for lower electronic states. The slab's runs have no spin, and that with the adsorbate was tested for a magnetic state.", "slab": "The slab was cut from the bulk crystal, with 2 layers of five planes, of which the lowest is held. Its back is bare and relaxed. Its cell has 54 O and 36 La, and one adsorbate on one side, which is 0.83 per nm².", "search": "The learned potential PET-MAD with D3 proposed poses from 80 starts and 24 further moves. DFT took a few steps in 10 trials, and went on to relax 4. The search was for the whole molecule, and didn't look for its reactions, whose products may lie much lower. Starts were put in contact, so a barrier may lie between the gas and a structure here.", "known_errors": "Against 25 measured energies of small molecules on bare MgO, TiO₂ and ZnO, r²SCAN+rVV10 passed our check. It missed them by 0.12 eV on average (20% of their mean), always binding too strongly, and changes between like cases by 0.08 eV (23%). The other methods' errors in the energies were 9% in rev-vdW-DF2, 17% in RPBE-D3, 24% in HSE06-D3 and 19% in ωB97M-V. In 76 adsorptions of molecules on silicon and, less often, its oxide and nitride, mostly weak ones, the mean differences from our values corrected to CCSD(T) were 8% (0.05 eV) for r²SCAN+rVV10, 10% for rev-vdW-DF2, 12% for ωB97M-V, 15% for RPBE-D3 and 17% for HSE06-D3. In 70 random cases, two searches that were at least as thorough as this one differed by over 0.05 eV in five (by up to 1.2 eV, or about 50%), and in a sixth only one of them found a minimum with the molecule whole. So a lower structure is missed in a few per cent or more. In 25 cases, 1.3 to 2 times the area moved the energy by 0.02 eV on average (1%), and 0.19 at most. In 27 cases on nine crystalline faces, a slab half as thick again moved it by 0.01 eV on average (1%) and 0.08 at most, but on rutile TiO₂(110) the thickness moved it by up to 0.3 eV (12%).", "adsorption_energy_eV": {"r²SCAN+rVV10": -0.31, "rev-vdW-DF2": -0.27, "RPBE-D3": -0.2, "HSE06-D3": -0.32, "ωB97M-V": -0.27}, "agreement": "The 5 functionals agree on the sign. They span 0.12 eV, or 39% of r²SCAN+rVV10's value.", "in_r²SCAN+rVV10": {"geometry": {"about": "A bond here is a distance within 0.4 Å of the sum of two covalent radii, or 0.3 Å with H.", "binding": "Its C is bonded to 1 La of the surface.", "bonds_to_the_surface": {"adsorbate C to surface La (which had bonds to 6 O)": {"ang": [2.92], "bond_index_ICOBI": [0.27]}}, "height_of_its_lowest_C_over_the_outermost_O_ang": 2.27, "its_most_changed_bonds_free_and_adsorbed_ang": {"C–O": [[1.126, 1.126]]}, "largest_move_in_the_slab_but_for_H_ang": {"O": 0.03}, "shortest_distance_to_its_periodic_images_ang": 11.35}, "parts_of_the_energy_eV": {"straining_the_slab": 0.01, "straining_the_adsorbate": 0.0, "joining_the_two_in_those_shapes": -0.32}, "rVV10's_term_within_the_whole_eV": -0.1, "bader_charges_e": {"net_on_the_adsorbate's_atoms": -0.03, "at_its_closest_bonds_before_and_after": {"adsorbate C": [1.21, 1.17], "surface La (which had bonds to 6 O)": [2.09, 2.09]}}, "dipole_of_the_free_adsorbate_debye": 0.18, "shift_of_the_vacuum_level_on_adsorption_eV": -0.03, "vibrations": {"about": "Harmonic and unscaled. The slab is fixed. Modes against the surface are rough, and those under 100 cm⁻¹ aren't listed.", "free_per_cm": [2196], "adsorbed_per_cm": [2186, 237, 174, 123], "change_of_zero_point_energy_on_adsorption_eV": 0.03}, "other_relaxed_structures": [{"binding": "Its O is bonded to 2 La of the surface; its C is bonded to 3 La and 1 O of the surface. Within the slab 1 La–O bond opened.", "closest_bonds": ["adsorbate O to surface La (which had bonds to 6 O), 2.50 Å", "adsorbate C to surface La (which had bonds to 6 O), 2.67 Å"], "energy_from_the_same_zero_eV": -0.27}], "structure": {"about": "In Å, from the slab's nearest atom, with z along the outward normal.", "cell_ang": [[11.786, 0.0, 0.0], [-5.893, 10.207, 0.0], [0.0, 0.0, 27.0]], "adsorbate": ["C 1.45 -0.89 2.26", "O 0.96 -0.65 3.25"], "nearest_atoms_of_the_slab": ["O 0.00 0.00 0.00", "La 1.99 -1.15 -0.60", "O 1.98 -3.42 -0.03", "O 3.96 0.00 -0.03", "La -1.96 -1.15 -0.62", "La 0.01 2.27 -0.62", "O -1.95 -3.41 0.00", "O 0.00 -2.27 -2.12", "O 1.97 1.14 -2.12", "O 1.98 3.39 0.00"]}}, "orbital_levels_from_the_vacuum_eV": {"about": "A thin slab's edges differ from a thick crystal's, and may be those of either face. An empty level within 1.2 eV of the vacuum is left out.", "r²SCAN+rVV10": {"clean_slab_over_the_whole_zone": {"highest_filled": -5.74, "lowest_empty": -1.34}, "free_adsorbate": {"highest_filled": -9.43, "lowest_empty": -1.61}, "clean_slab_on_the_mesh": {"highest_filled": -5.81, "lowest_empty": -1.34}, "with_the_adsorbate_on_the_mesh": {"highest_filled": -5.78, "lowest_empty": -2.11, "shares_of_those_on_the_adsorbate": [0.0, 0.84]}}, "HSE06": {"clean_slab_over_the_whole_zone": {"highest_filled": -6.36}, "free_adsorbate": {"highest_filled": -10.32}, "clean_slab_on_the_mesh": {"highest_filled": -6.44}, "with_the_adsorbate_on_the_mesh": {"highest_filled": -6.41, "lowest_empty": -1.55, "shares_of_those_on_the_adsorbate": [0.0, 0.82]}}}, "runs_below": "They are those on the slab with its adsorbate, and any that ran out of memory. The references' had like inputs, and are left out with their warnings. The first steps were stopped after six on purpose, which the DFT code can call a failure.", "run_times": ["search for poses with the learned potential PET-MAD-S 1.6.0 and D3 (92 atoms): 405 s on 16 vCPUs (Intel Xeon).", "r²SCAN+rVV10 first steps from several poses in the DFT code, 3 runs (92 atoms): 131 to 254 s each on 8 vCPUs (AMD EPYC).", "r²SCAN+rVV10 relaxation, 4 runs (92 atoms): 72 to 129 s each on 8 vCPUs (AMD EPYC).", "r²SCAN+rVV10 forces at displaced structures, for vibrations, in the DFT code (92 atoms): 519 s on 8 vCPUs (AMD EPYC).", "r²SCAN+rVV10 single point, 2 runs (92 atoms): 194 to 202 s each on 8 vCPUs (AMD EPYC, Intel Xeon).", "rev-vdW-DF2 and RPBE single points (92 atoms): 75 s on 8 vCPUs (Intel Xeon).", "HSE06 single point (92 atoms): 13 s on one H200.", "ωB97M-V single point (92 atoms): 22 s on one H200."]}